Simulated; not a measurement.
{"formula": "Na3Ce2(CO3)4F", "space_group": "P6_3/mmc", "property": "magnetic ground state among collinear orders", "method": {"name": "r²SCAN+U (U = 1 eV on Ce)", "program": "dft", "known_error": "On oxides and halides of Ce and uranium we have tested it on only two measured magnets, which are too few to give its error."}, "notes": ["The moments are spins alone, and a site's is that within a sphere whose radius is about 0.4 of its atom's shortest bond.", "In our tests on UO₂, CeO₂ and CeF₃, the gap in r²SCAN+U was about 1 to 3 eV too narrow (against the measured gaps in Chen and Kaltsoyannis, J. Phys. Chem. C 126, 11426, 2022; Lukens et al., Chemical Science, 2023; and Itoh et al., Journal of Luminescence, 2009)."], "caution": "Some of these results are doubtful; see the notes after them.", "values": {"magnetic_order": "ferromagnetic", "kind_of_order_is_decided_in_this_method": false, "net_moment_μB_per_formula_unit": 2.0, "magnetisation_T": 0.092, "site_moments_μB": {"Ce": 0.95}, "list_of_orders": [{"order": "spins opposed in none of the Ce–Ce pairs at 4.76 Å, 2/3 at 5.08 Å and 2/3 at 7.19 Å", "energy_meV_per_magnetic_atom": -0.1}, {"order": "spins opposed in none of the Ce–Ce pairs at 4.76 Å, 2/3 at 5.08 Å and 1/3 at 7.19 Å", "energy_meV_per_magnetic_atom": -0.1}, {"order": "spins opposed in all of the Ce–Ce pairs at 4.76 Å, 2/3 at 5.08 Å and 1/3 at 7.19 Å", "energy_meV_per_magnetic_atom": -0.1}, {"order": "spins opposed in all of the Ce–Ce pairs at 4.76 Å, 2/3 at 5.08 Å and 2/3 at 7.19 Å", "energy_meV_per_magnetic_atom": -0.1}, {"order": "parallel spins", "energy_meV_per_magnetic_atom": 0}]}, "structure": {"cell": {"a": 5.076, "c": 22.643}, "sites": [["Na", "2b", 0, 0, 0.25], ["Na", "4f", "1/3", "2/3", 0.5237], ["Ce", "4f", "1/3", "2/3", 0.1449], ["C", "4e", 0, 0, 0.0626], ["C", "4f", "1/3", "2/3", 0.6765], ["O", "12k", 0.1463, 0.2926, 0.0617], ["O", "12k", 0.1876, 0.3752, 0.6752], ["F", "2c", "1/3", "2/3", 0.25]], "relaxed_in": "r²SCAN+U (U = 1 eV on Ce)", "starting_structure": "a calculated one from the Materials Project"}, "ground_state": {"method": "r²SCAN+U", "program": "dft", "energy_above_hull_meV_per_atom": 3}, "notes_on_the_results": {"notes": ["By their coarse meshes of k-points, the list's energies can be several meV off.", "The lowest orders that were compared lie within 1 meV per magnetic atom of each other, so in this method the crystal would order only below about 10 K, if at all, unless other pairs of spins couple more strongly.", "The magnetic order is undecided, since the lowest states are too close to rank with confidence. One of them has opposed spins and no net moment, and the values are for another. The pairs that O or F bridges at over 140° are Ce–F–Ce at 4.76 Å (180°); and Ce–O–Ce at 5.08 Å (149°).", "This is the lowest state found from 11 collinear starts. The list's distances and energies, per Ce, are from rougher runs with fewer k-points, on the structure relaxed from parallel spins. The differences below zero are too small for those runs to tell, and weren't followed up. In the rougher runs, an opposed order at −0.1 meV per Ce has a gap in r²SCAN+U that is 0.08 eV wider than parallel spins'. The list leaves out further states, from 0.0 up.", "The electrons with a U may settle in several states, and this is the lowest that a search found in this cell. The moment on Ce is the spin alone, without the orbital moment, which opposes the spin and is usually larger. A run that starts from free atoms' orbitals, with high parallel spins, ends instead in another insulating state. That lies 4 meV per atom above the lowest state that a search of the orbitals finds, with both on a starting guess that a learned potential had relaxed and DFT hadn't."]}}